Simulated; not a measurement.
{"material": "amorphous Al₀.₅B₀.₅O₀.₃₃N₀.₇₈ on 4H-SiC", "family": "amorphous insulators on GaN and silicon carbide", "design": {"channel": "4H-SiC", "host": "B", "guest": "Al", "share": 0.5, "nitrogen": 0.7}, "what": "one periodic stack of amorphous Al₀.₅B₀.₅O₀.₃₃N₀.₇₈ and 4H-SiC(0001), with two interfaces", "formula": "Al32B32C120H24N56O24Si120", "method": "Quenched from the melt with the learned potential PET-MAD, and partly relaxed in r²SCAN with the channel's inner planes held. The barriers use this stack's line-up, HSE06 edges for the channel, and dielectric-dependent PBE0 edges for the vibrating glass. The channel is two mirrored halves, whose backs are capped with hydrogen and face each other across a gap.", "check_against_measurements": {"summary": "Barriers for holes were compared with 18 photoemission values from three groups, mostly of simple oxides on GaN. A change of insulator within one group's values was 0.63 eV off, against 1.03 eV for predicting no change, but among the metal oxides alone it was hardly better than predicting no change. Barriers for electrons failed the same check (1.6 eV off, no better than no change), and oxynitrides, the interface's own dipole and the other properties are unchecked.", "properties": {"barrier for holes": {"bar": "missed, with an error in a change of 0.63 eV, where 0.5 was allowed and predicting no change gives 1.03", "least_change_taken_as_resolved": "0.65 eV"}}, "failed": {"barrier for electrons": "an error in a change of 1.63 eV, against a bar of 0.50 and 1.60 for predicting no change"}}, "known_limit": "Against 12 measured cases on GaN and SiC, ten of this method's conduction edges were within about 0.8 eV, as often high as low. MgO's was about 3 eV too low, and that of an oxide of Al and Ti 1.5 eV too high. So a change in the barrier for electrons between insulators was no better than predicting none.", "caveats": ["By our own rule, a cell is partly crystallised if its cations' strongest Bragg peak is over half a perfect crystal's. Glassy ones have 0.15 to 0.4 of it, and some lie between.", "The hybrid's gaps of these glasses can miss those of real films by about 2 eV either way. Silica's is 9.9 eV against a measured 8.9 (Afanas'ev and Stesmans, 2000), and MgO's barriers on GaN are 2.3 eV for holes and 0.1 for electrons, against a measured 1.2 and 2.8 (Supardan and colleagues, 2019)."], "quench_ps": 13.8, "partly_crystallised": false, "strongest_bragg_peak_of_the_cations": 0.131, "barriers_ev": {"electrons": 0.396, "holes": 1.735}, "r2scan_gap_at_one_k_point_ev": 2.468, "largest_force_left_ev_angstrom": 0.066, "structure_from_learned_potential": {"lattice_angstrom": [[9.228, 5.328, 0.0], [-9.228, 5.328, 0.0], [0.0, 0.0, 46.586]], "sites_fractional": [["Si", 0.0048, 0.5075, 0.5855], ["Si", 0.1622, 0.8378, 0.5898], ["Si", 0.0, 0.0101, 0.5899], ["Si", 0.1724, 0.3383, 0.5876], ["Si", 0.3344, 0.671, 0.5902], ["Si", 0.3363, 0.1685, 0.5898], ["Si", 0.5024, 0.5076, 0.5868], ["Si", 0.6682, 0.8419, 0.5897], ["Si", 0.4991, 0.0056, 0.5892], ["Si", 0.6715, 0.3432, 0.5858], ["Si", 0.8301, 0.6671, 0.5856], ["Si", 0.8401, 0.1811, 0.5911], ["C", 0.1714, 0.6759, 0.5749], ["C", 0.332, 0.0017, 0.5753], ["C", 0.17, 0.17, 0.5751], ["C", 0.3353, 0.5069, 0.5745], ["C", 0.5, 0.8385, 0.5762], ["C", 0.4999, 0.3378, 0.5745], ["C", 0.6676, 0.6741, 0.574], ["C", 0.8337, 0.0098, 0.5763], ["C", 0.6686, 0.1717, 0.5758], ["C", 0.8366, 0.506, 0.5725], ["C", 0.9972, 0.8382, 0.5757], ["C", 0.0045, 0.3382, 0.5744], ["Si", 0.1684, 0.669, 0.5344], ["Si", 0.3328, 0.9999, 0.5347], ["Si", 0.1673, 0.1669, 0.5346], ["Si", 0.3333, 0.5013, 0.5341], ["Si", 0.4997, 0.8342, 0.5349], ["Si", 0.499, 0.3335, 0.5341], ["Si", 0.6668, 0.6683, 0.5338], ["Si", 0.8334, 0.0023, 0.5351], ["Si", 0.6671, 0.1667, 0.5347], ["Si", 0.8338, 0.5009, 0.533], ["Si", 0.9998, 0.8345, 0.5346], ["Si", 0.0004, 0.333, 0.5342], ["C", 0.1667, 0.5, 0.5208], ["C", 0.3333, 0.8333, 0.5208], ["C", 0.1667, 1.0, 0.5208], ["C", 0.3333, 0.3333, 0.5208], ["C", 0.5, 0.6667, 0.5208], ["C", 0.5, 0.1667, 0.5208], ["C", 0.6667, 0.5, 0.5208], ["C", 0.8333, 0.8333, 0.5208], ["C", 0.6667, 1.0, 0.5208], ["C", 0.8333, 0.3333, 0.5208], ["C", 0.0, 0.6667, 0.5208], ["C", 0.0, 0.1667, 0.5208], ["Si", 0.1667, 0.5, 0.4802], ["Si", 0.3333, 0.8333, 0.4802], ["Si", 0.1667, 1.0, 0.4802], ["Si", 0.3333, 0.3333, 0.4802], ["Si", 0.5, 0.6667, 0.4802], ["Si", 0.5, 0.1667, 0.4802], ["Si", 0.6667, 0.5, 0.4802], ["Si", 0.8333, 0.8333, 0.4802], ["Si", 0.6667, 1.0, 0.4802], ["Si", 0.8333, 0.3333, 0.4802], ["Si", 0.0, 0.6667, 0.4802], ["Si", 0.0, 0.1667, 0.4802], ["C", 0.1667, 0.6667, 0.4666], ["C", 0.3333, 0.0, 0.4666], ["C", 0.1667, 0.1667, 0.4666], ["C", 0.3333, 0.5, 0.4666], ["C", 0.5, 0.8333, 0.4666], ["C", 0.5, 0.3333, 0.4666], ["C", 0.6667, 0.6667, 0.4666], ["C", 0.8333, 0.0, 0.4666], ["C", 0.6667, 0.1667, 0.4666], ["C", 0.8333, 0.5, 0.4666], ["C", 0.0, 0.8333, 0.4666], ["C", 0.0, 0.3333, 0.4666], ["Si", 0.1667, 0.6667, 0.4261], ["Si", 0.3333, 0.0, 0.4261], ["Si", 0.1667, 0.1667, 0.4261], ["Si", 0.3333, 0.5, 0.4261], ["Si", 0.5, 0.8333, 0.4261], ["Si", 0.5, 0.3333, 0.4261], ["Si", 0.6667, 0.6667, 0.4261], ["Si", 0.8333, 0.0, 0.4261], ["Si", 0.6667, 0.1667, 0.4261], ["Si", 0.8333, 0.5, 0.4261], ["Si", 0.0, 0.8333, 0.4261], ["Si", 0.0, 0.3333, 0.4261], ["C", 1.0, 0.5, 0.4127], ["C", 0.1667, 0.8333, 0.4127], ["C", 0.0, 0.0, 0.4127], ["C", 0.1667, 0.3333, 0.4127], ["C", 0.3333, 0.6667, 0.4127], ["C", 0.3333, 0.1667, 0.4127], ["C", 0.5, 0.5, 0.4127], ["C", 0.6667, 0.8333, 0.4127], ["C", 0.5, 1.0, 0.4127], ["C", 0.6667, 0.3333, 0.4127], ["C", 0.8333, 0.6667, 0.4127], ["C", 0.8333, 0.1667, 0.4127], ["Si", 1.0, 0.5, 0.3721], ["Si", 0.1667, 0.8333, 0.3721], ["Si", 0.0, 0.0, 0.3721], ["Si", 0.1667, 0.3333, 0.3721], ["Si", 0.3333, 0.6667, 0.3721], ["Si", 0.3333, 0.1667, 0.3721], ["Si", 0.5, 0.5, 0.3721], ["Si", 0.6667, 0.8333, 0.3721], ["Si", 0.5, 1.0, 0.3721], ["Si", 0.6667, 0.3333, 0.3721], ["Si", 0.8333, 0.6667, 0.3721], ["Si", 0.8333, 0.1667, 0.3721], ["C", 0.1667, 0.6667, 0.3585], ["C", 0.3333, 0.0, 0.3585], ["C", 0.1667, 0.1667, 0.3585], ["C", 0.3333, 0.5, 0.3585], ["C", 0.5, 0.8333, 0.3585], ["C", 0.5, 0.3333, 0.3585], ["C", 0.6667, 0.6667, 0.3585], ["C", 0.8333, 0.0, 0.3585], ["C", 0.6667, 0.1667, 0.3585], ["C", 0.8333, 0.5, 0.3585], ["C", 0.0, 0.8333, 0.3585], ["C", 0.0, 0.3333, 0.3585], ["H", 0.1667, 0.6667, 0.3356], ["H", 0.3333, 0.0, 0.3356], ["H", 0.1667, 0.1667, 0.3356], ["H", 0.3333, 0.5, 0.3356], ["H", 0.5, 0.8333, 0.3356], ["H", 0.5, 0.3333, 0.3356], ["H", 0.6667, 0.6667, 0.3356], ["H", 0.8333, 0.0, 0.3356], ["H", 0.6667, 0.1667, 0.3356], ["H", 0.8333, 0.5, 0.3356], ["H", 0.0, 0.8333, 0.3356], ["H", 0.0, 0.3333, 0.3356], ["Si", 0.9949, 0.5004, 0.0004], ["Si", 0.1656, 0.8354, 0.999], ["Si", 0.0012, 0.0042, 0.0006], ["Si", 0.1638, 0.3249, 0.9998], ["Si", 0.3202, 0.6534, 0.9955], ["Si", 0.3292, 0.1652, 0.001], ["Si", 0.5027, 0.4955, 0.9997], ["Si", 0.6735, 0.8352, 0.9988], ["Si", 0.5011, 0.0054, 0.9969], ["Si", 0.6637, 0.3374, 0.0032], ["Si", 0.8406, 0.6719, 0.9996], ["Si", 0.8281, 0.171, 0.0006], ["C", 0.1644, 0.6664, 0.0123], ["C", 0.3342, 0.9988, 0.0129], ["C", 0.1653, 0.1648, 0.015], ["C", 0.3335, 0.4968, 0.0117], ["C", 0.4972, 0.8299, 0.0084], ["C", 0.4958, 0.3307, 0.0149], ["C", 0.6685, 0.6668, 0.0124], ["C", 0.8322, 0.0041, 0.0135], ["C", 0.6633, 0.1675, 0.014], ["C", 0.8333, 0.5034, 0.0151], ["C", 0.0016, 0.8375, 0.0138], ["C", 0.9992, 0.3339, 0.0134], ["Si", 0.1665, 0.6667, 0.0532], ["Si", 0.3336, 0.9994, 0.0535], ["Si", 0.1664, 0.1663, 0.0546], ["Si", 0.3335, 0.4999, 0.0531], ["Si", 0.4986, 0.8322, 0.0521], ["Si", 0.4989, 0.3328, 0.0547], ["Si", 0.6672, 0.6668, 0.0535], ["Si", 0.8331, 0.0012, 0.0541], ["Si", 0.6658, 0.1662, 0.0543], ["Si", 0.8341, 0.5013, 0.0547], ["Si", 0.0005, 0.834, 0.054], ["Si", 0.9998, 0.3331, 0.054], ["C", 0.1667, 0.5, 0.0674], ["C", 0.3333, 0.8333, 0.0674], ["C", 0.1667, 1.0, 0.0674], ["C", 0.3333, 0.3333, 0.0674], ["C", 0.5, 0.6667, 0.0674], ["C", 0.5, 0.1667, 0.0674], ["C", 0.6667, 0.5, 0.0674], ["C", 0.8333, 0.8333, 0.0674], ["C", 0.6667, 1.0, 0.0674], ["C", 0.8333, 0.3333, 0.0674], ["C", 0.0, 0.6667, 0.0674], ["C", 0.0, 0.1667, 0.0674], ["Si", 0.1667, 0.5, 0.1081], ["Si", 0.3333, 0.8333, 0.1081], ["Si", 0.1667, 1.0, 0.1081], ["Si", 0.3333, 0.3333, 0.1081], ["Si", 0.5, 0.6667, 0.1081], ["Si", 0.5, 0.1667, 0.1081], ["Si", 0.6667, 0.5, 0.1081], ["Si", 0.8333, 0.8333, 0.1081], ["Si", 0.6667, 1.0, 0.1081], ["Si", 0.8333, 0.3333, 0.1081], ["Si", 0.0, 0.6667, 0.1081], ["Si", 0.0, 0.1667, 0.1081], ["C", 0.1667, 0.6667, 0.1216], ["C", 0.3333, 0.0, 0.1216], ["C", 0.1667, 0.1667, 0.1216], ["C", 0.3333, 0.5, 0.1216], ["C", 0.5, 0.8333, 0.1216], ["C", 0.5, 0.3333, 0.1216], ["C", 0.6667, 0.6667, 0.1216], ["C", 0.8333, 0.0, 0.1216], ["C", 0.6667, 0.1667, 0.1216], ["C", 0.8333, 0.5, 0.1216], ["C", 0.0, 0.8333, 0.1216], ["C", 0.0, 0.3333, 0.1216], ["Si", 0.1667, 0.6667, 0.1622], ["Si", 0.3333, 0.0, 0.1622], ["Si", 0.1667, 0.1667, 0.1622], ["Si", 0.3333, 0.5, 0.1622], ["Si", 0.5, 0.8333, 0.1622], ["Si", 0.5, 0.3333, 0.1622], ["Si", 0.6667, 0.6667, 0.1622], ["Si", 0.8333, 0.0, 0.1622], ["Si", 0.6667, 0.1667, 0.1622], ["Si", 0.8333, 0.5, 0.1622], ["Si", 0.0, 0.8333, 0.1622], ["Si", 0.0, 0.3333, 0.1622], ["C", 1.0, 0.5, 0.1755], ["C", 0.1667, 0.8333, 0.1755], ["C", 0.0, 0.0, 0.1755], ["C", 0.1667, 0.3333, 0.1755], ["C", 0.3333, 0.6667, 0.1755], ["C", 0.3333, 0.1667, 0.1755], ["C", 0.5, 0.5, 0.1755], ["C", 0.6667, 0.8333, 0.1755], ["C", 0.5, 1.0, 0.1755], ["C", 0.6667, 0.3333, 0.1755], ["C", 0.8333, 0.6667, 0.1755], ["C", 0.8333, 0.1667, 0.1755], ["Si", 1.0, 0.5, 0.2162], ["Si", 0.1667, 0.8333, 0.2162], ["Si", 0.0, 0.0, 0.2162], ["Si", 0.1667, 0.3333, 0.2162], ["Si", 0.3333, 0.6667, 0.2162], ["Si", 0.3333, 0.1667, 0.2162], ["Si", 0.5, 0.5, 0.2162], ["Si", 0.6667, 0.8333, 0.2162], ["Si", 0.5, 1.0, 0.2162], ["Si", 0.6667, 0.3333, 0.2162], ["Si", 0.8333, 0.6667, 0.2162], ["Si", 0.8333, 0.1667, 0.2162], ["C", 0.1667, 0.6667, 0.2297], ["C", 0.3333, 0.0, 0.2297], ["C", 0.1667, 0.1667, 0.2297], ["C", 0.3333, 0.5, 0.2297], ["C", 0.5, 0.8333, 0.2297], ["C", 0.5, 0.3333, 0.2297], ["C", 0.6667, 0.6667, 0.2297], ["C", 0.8333, 0.0, 0.2297], ["C", 0.6667, 0.1667, 0.2297], ["C", 0.8333, 0.5, 0.2297], ["C", 0.0, 0.8333, 0.2297], ["C", 0.0, 0.3333, 0.2297], ["H", 0.1667, 0.6667, 0.2527], ["H", 0.3333, 0.0, 0.2527], ["H", 0.1667, 0.1667, 0.2527], ["H", 0.3333, 0.5, 0.2527], ["H", 0.5, 0.8333, 0.2527], ["H", 0.5, 0.3333, 0.2527], ["H", 0.6667, 0.6667, 0.2527], ["H", 0.8333, 0.0, 0.2527], ["H", 0.6667, 0.1667, 0.2527], ["H", 0.8333, 0.5, 0.2527], ["H", 0.0, 0.8333, 0.2527], ["H", 0.0, 0.3333, 0.2527], ["B", 0.0248, 0.1899, 0.903], ["Al", 0.5218, 0.0212, 0.6921], ["Al", 0.4598, 0.2392, 0.8324], ["B", 0.0047, 0.1406, 0.6976], ["N", 0.1303, 0.1609, 0.917], ["N", 0.9051, 0.8654, 0.767], ["B", 0.4041, 0.5072, 0.7699], ["Al", 0.9022, 0.2359, 0.824], ["Al", 0.671, 0.6817, 0.6463], ["O", 0.5157, 0.652, 0.6684], ["N", 0.3109, 0.3748, 0.7529], ["B", 0.5194, 0.7818, 0.7755], ["N", 0.1864, 0.9983, 0.7276], ["B", 0.2136, 0.2763, 0.8261], ["Al", 0.6658, 0.7368, 0.8503], ["B", 0.1536, 0.3126, 0.7553], ["Al", 0.0493, 0.025, 0.7466], ["N", 0.9972, 0.0247, 0.9634], ["N", 0.5052, 0.0376, 0.9598], ["Al", 0.5082, 0.1384, 0.8938], ["B", 0.6276, 0.448, 0.9522], ["N", 0.3295, 0.6628, 0.6288], ["Al", 0.5361, 0.2024, 0.6403], ["N", 0.975, 0.9961, 0.7087], ["N", 0.0965, 0.6268, 0.6795], ["N", 0.1468, 0.0233, 0.8717], ["N", 0.1643, 0.8446, 0.9617], ["N", 0.6683, 0.1846, 0.9155], ["Al", 0.4939, 0.3748, 0.7524], ["Al", 0.309, 0.8925, 0.806], ["N", 0.3848, 0.6383, 0.7726], ["B", 0.2239, 0.7419, 0.6925], ["B", 0.7236, 0.4947, 0.6355], ["Al", 0.3829, 0.6821, 0.815], ["N", 0.6926, 0.5165, 0.9252], ["B", 0.8512, 0.9647, 0.9529], ["Al", 0.6361, 0.3842, 0.6923], ["N", 0.9057, 0.3745, 0.667], ["N", 0.5217, 0.4389, 0.714], ["N", 0.7326, 0.7713, 0.7205], ["N", 0.6853, 0.3645, 0.9663], ["O", 0.654, 0.3278, 0.8183], ["N", 0.8458, 0.4846, 0.7076], ["O", 0.9533, 0.129, 0.8784], ["Al", 0.1967, 0.1866, 0.6455], ["N", 0.2436, 0.7157, 0.8288], ["N", 0.1077, 0.4258, 0.7537], ["Al", 0.2919, 0.9751, 0.6508], ["N", 0.0055, 0.5126, 0.6214], ["N", 0.8335, 0.8211, 0.6689], ["O", 0.8449, 0.886, 0.8336], ["B", 0.8588, 0.5291, 0.7347], ["B", 0.8434, 0.8559, 0.6993], ["Al", 0.7518, 0.3814, 0.7846], ["Al", 0.8158, 0.9212, 0.797], ["N", 0.5516, 0.1965, 0.6787], ["N", 0.4828, 0.0195, 0.7329], ["B", 0.4684, 0.4911, 0.813], ["O", 0.5301, 0.4795, 0.9652], ["B", 0.1936, 0.0892, 0.9003], ["Al", 0.116, 0.4416, 0.9486], ["N", 0.4358, 0.9584, 0.8743], ["B", 0.9172, 0.3832, 0.6358], ["N", 0.4879, 0.8761, 0.7961], ["Al", 0.3538, 0.4994, 0.6433], ["N", 0.6637, 0.8399, 0.6266], ["O", 0.2702, 0.6037, 0.9619], ["O", 0.6841, 0.5134, 0.6624], ["N", 0.9261, 0.1409, 0.6735], ["B", 0.1136, 0.1658, 0.9493], ["O", 0.7164, 0.6293, 0.8672], ["B", 0.6374, 0.1307, 0.9448], ["N", 0.5004, 0.6212, 0.8284], ["B", 0.8678, 0.1791, 0.9356], ["N", 0.5199, 0.4961, 0.7836], ["N", 0.1477, 0.3003, 0.9632], ["O", 0.7992, 0.6373, 0.622], ["N", 0.6786, 0.3624, 0.6223], ["Al", 0.3136, 0.3785, 0.7073], ["N", 0.7634, 0.0618, 0.8072], ["N", 0.0032, 0.0249, 0.6264], ["N", 0.1448, 0.8285, 0.6277], ["O", 0.3755, 0.0618, 0.8207], ["Al", 0.3243, 0.0171, 0.9483], ["O", 0.5096, 0.5274, 0.6222], ["O", 0.3617, 0.5718, 0.713], ["O", 0.3043, 0.3543, 0.6686], ["B", 0.8948, 0.238, 0.6597], ["N", 0.3159, 0.0642, 0.9103], ["B", 0.0249, 0.7613, 0.9495], ["N", 0.1865, 0.8358, 0.776], ["Al", 0.0039, 0.0402, 0.8533], ["O", 0.6278, 0.9552, 0.6739], ["Al", 0.0111, 0.8836, 0.648], ["Al", 0.262, 0.5998, 0.7401], ["Al", 0.8374, 0.3037, 0.8925], ["Al", 0.4948, 0.8161, 0.6511], ["B", 0.6951, 0.3004, 0.8464], ["Al", 0.1544, 0.6633, 0.6409], ["B", 0.9573, 0.4976, 0.6862], ["O", 0.3114, 0.1567, 0.9662], ["B", 0.6241, 0.9855, 0.8038], ["B", 0.8281, 0.6291, 0.9351], ["N", 0.6625, 0.82, 0.7702], ["N", 0.8629, 0.5616, 0.7627], ["B", 0.0052, 0.396, 0.7733], ["O", 0.2008, 0.3428, 0.6227], ["N", 0.8081, 0.2748, 0.853], ["O", 0.0623, 0.1746, 0.764], ["N", 0.1208, 0.7168, 0.8775], ["Al", 0.5521, 0.6279, 0.7059], ["O", 0.123, 0.256, 0.71], ["O", 0.6018, 0.8483, 0.8672], ["B", 0.5455, 0.1465, 0.7463], ["O", 0.4928, 0.0175, 0.6254], ["B", 0.7587, 0.8086, 0.7507], ["O", 0.724, 0.8574, 0.9646], ["O", 0.8328, 0.0389, 0.9302], ["N", 0.8573, 0.227, 0.6278], ["N", 0.9691, 0.7061, 0.9198], ["N", 0.345, 0.1594, 0.6273], ["B", 0.1236, 0.0023, 0.7013], ["B", 0.1729, 0.6972, 0.853], ["Al", 0.2816, 0.9112, 0.7415], ["N", 0.5961, 0.276, 0.759], ["O", 0.8806, 0.4979, 0.8884], ["B", 0.52, 0.9014, 0.8714], ["B", 0.8188, 0.3582, 0.9611], ["N", 0.3609, 0.3398, 0.8245], ["N", 0.967, 0.4674, 0.9633], ["N", 0.069, 0.2078, 0.8272], ["N", 0.9067, 0.3561, 0.7935], ["B", 0.9912, 0.64, 0.8957], ["Al", 0.6945, 0.4855, 0.8866], ["Al", 0.2437, 0.9236, 0.8809], ["N", 0.9798, 0.2943, 0.917], ["Al", 0.8122, 0.9766, 0.6513], ["N", 0.1639, 0.0157, 0.6717], ["N", 0.3423, 0.8588, 0.6757], ["N", 0.5808, 0.2952, 0.8669], ["Al", 0.995, 0.7544, 0.7708], ["N", 0.8797, 0.6909, 0.9635], ["N", 0.7919, 0.2003, 0.9607], ["O", 0.2373, 0.7388, 0.7235]]}, "structure_after_r2scan": {"lattice_angstrom": [[9.228, 5.328, 0.0], [-9.228, 5.328, 0.0], [0.0, 0.0, 46.586]], "sites_fractional": [["Si", 0.003, 0.5023, 0.5857], ["Si", 0.1613, 0.8325, 0.5897], ["Si", 0.9998, 0.0059, 0.5899], ["Si", 0.1716, 0.3338, 0.5875], ["Si", 0.3338, 0.6662, 0.5902], ["Si", 0.3358, 0.1642, 0.5899], ["Si", 0.5017, 0.5031, 0.5866], ["Si", 0.6678, 0.8371, 0.5897], ["Si", 0.4982, 0.0013, 0.5891], ["Si", 0.6706, 0.3387, 0.5858], ["Si", 0.8292, 0.6626, 0.5855], ["Si", 0.8394, 0.1759, 0.5909], ["C", 0.1703, 0.6711, 0.5751], ["C", 0.3312, 0.9977, 0.5754], ["C", 0.1694, 0.1663, 0.5751], ["C", 0.3347, 0.5028, 0.5745], ["C", 0.4996, 0.8347, 0.5764], ["C", 0.4992, 0.3339, 0.5746], ["C", 0.667, 0.6702, 0.574], ["C", 0.8334, 0.0052, 0.5763], ["C", 0.6678, 0.1675, 0.5758], ["C", 0.836, 0.5022, 0.5725], ["C", 0.9966, 0.8342, 0.5759], ["C", 0.0039, 0.3343, 0.5744], ["Si", 0.1683, 0.6682, 0.5344], ["Si", 0.3326, 0.9992, 0.5347], ["Si", 0.1673, 0.1662, 0.5346], ["Si", 0.3333, 0.5007, 0.5341], ["Si", 0.4995, 0.8335, 0.5349], ["Si", 0.4988, 0.3328, 0.5341], ["Si", 0.6667, 0.6677, 0.5338], ["Si", 0.8333, 0.0015, 0.5351], ["Si", 0.667, 0.166, 0.5347], ["Si", 0.8337, 0.5003, 0.533], ["Si", 0.9996, 0.8337, 0.5346], ["Si", 0.0004, 0.3325, 0.5341], ["C", 0.1667, 0.5, 0.5208], ["C", 0.3333, 0.8333, 0.5208], ["C", 0.1667, 1.0, 0.5208], ["C", 0.3333, 0.3333, 0.5208], ["C", 0.5, 0.6667, 0.5208], ["C", 0.5, 0.1667, 0.5208], ["C", 0.6667, 0.5, 0.5208], ["C", 0.8333, 0.8333, 0.5208], ["C", 0.6667, 1.0, 0.5208], ["C", 0.8333, 0.3333, 0.5208], ["C", 0.0, 0.6667, 0.5208], ["C", 0.0, 0.1667, 0.5208], ["Si", 0.1667, 0.5, 0.4802], ["Si", 0.3333, 0.8333, 0.4802], ["Si", 0.1667, 1.0, 0.4802], ["Si", 0.3333, 0.3333, 0.4802], ["Si", 0.5, 0.6667, 0.4802], ["Si", 0.5, 0.1667, 0.4802], ["Si", 0.6667, 0.5, 0.4802], ["Si", 0.8333, 0.8333, 0.4802], ["Si", 0.6667, 1.0, 0.4802], ["Si", 0.8333, 0.3333, 0.4802], ["Si", 0.0, 0.6667, 0.4802], ["Si", 0.0, 0.1667, 0.4802], ["C", 0.1667, 0.6667, 0.4666], ["C", 0.3333, 0.0, 0.4666], ["C", 0.1667, 0.1667, 0.4666], ["C", 0.3333, 0.5, 0.4666], ["C", 0.5, 0.8333, 0.4666], ["C", 0.5, 0.3333, 0.4666], ["C", 0.6667, 0.6667, 0.4666], ["C", 0.8333, 0.0, 0.4666], ["C", 0.6667, 0.1667, 0.4666], ["C", 0.8333, 0.5, 0.4666], ["C", 0.0, 0.8333, 0.4666], ["C", 0.0, 0.3333, 0.4666], ["Si", 0.1667, 0.6667, 0.4261], ["Si", 0.3333, 0.0, 0.4261], ["Si", 0.1667, 0.1667, 0.4261], ["Si", 0.3333, 0.5, 0.4261], ["Si", 0.5, 0.8333, 0.4261], ["Si", 0.5, 0.3333, 0.4261], ["Si", 0.6667, 0.6667, 0.4261], ["Si", 0.8333, 0.0, 0.4261], ["Si", 0.6667, 0.1667, 0.4261], ["Si", 0.8333, 0.5, 0.4261], ["Si", 0.0, 0.8333, 0.4261], ["Si", 0.0, 0.3333, 0.4261], ["C", 1.0, 0.5, 0.4127], ["C", 0.1667, 0.8333, 0.4127], ["C", 0.0, 0.0, 0.4127], ["C", 0.1667, 0.3333, 0.4127], ["C", 0.3333, 0.6667, 0.4127], ["C", 0.3333, 0.1667, 0.4127], ["C", 0.5, 0.5, 0.4127], ["C", 0.6667, 0.8333, 0.4127], ["C", 0.5, 1.0, 0.4127], ["C", 0.6667, 0.3333, 0.4127], ["C", 0.8333, 0.6667, 0.4127], ["C", 0.8333, 0.1667, 0.4127], ["Si", 1.0, 0.5, 0.3721], ["Si", 0.1667, 0.8333, 0.3721], ["Si", 0.0, 0.0, 0.3721], ["Si", 0.1667, 0.3333, 0.3721], ["Si", 0.3333, 0.6667, 0.3721], ["Si", 0.3333, 0.1667, 0.3721], ["Si", 0.5, 0.5, 0.3721], ["Si", 0.6667, 0.8333, 0.3721], ["Si", 0.5, 1.0, 0.3721], ["Si", 0.6667, 0.3333, 0.3721], ["Si", 0.8333, 0.6667, 0.3721], ["Si", 0.8333, 0.1667, 0.3721], ["C", 0.1667, 0.6667, 0.3585], ["C", 0.3333, 0.0, 0.3585], ["C", 0.1667, 0.1667, 0.3585], ["C", 0.3333, 0.5, 0.3585], ["C", 0.5, 0.8333, 0.3585], ["C", 0.5, 0.3333, 0.3585], ["C", 0.6667, 0.6667, 0.3585], ["C", 0.8333, 0.0, 0.3585], ["C", 0.6667, 0.1667, 0.3585], ["C", 0.8333, 0.5, 0.3585], ["C", 0.0, 0.8333, 0.3585], ["C", 0.0, 0.3333, 0.3585], ["H", 0.1667, 0.6667, 0.3356], ["H", 0.3333, 0.0, 0.3356], ["H", 0.1667, 0.1667, 0.3356], ["H", 0.3333, 0.5, 0.3356], ["H", 0.5, 0.8333, 0.3356], ["H", 0.5, 0.3333, 0.3356], ["H", 0.6667, 0.6667, 0.3356], ["H", 0.8333, 0.0, 0.3356], ["H", 0.6667, 0.1667, 0.3356], ["H", 0.8333, 0.5, 0.3356], ["H", 0.0, 0.8333, 0.3356], ["H", 0.0, 0.3333, 0.3356], ["Si", 0.9951, 0.4981, 0.0003], ["Si", 0.1651, 0.8329, 0.9992], ["Si", 0.0006, 0.0014, 0.001], ["Si", 0.1644, 0.323, 0.9999], ["Si", 0.3204, 0.6516, 0.9956], ["Si", 0.329, 0.1634, 0.001], ["Si", 0.5031, 0.4941, 0.9997], ["Si", 0.6731, 0.8328, 0.9991], ["Si", 0.5012, 0.0026, 0.9974], ["Si", 0.6637, 0.3347, 0.0031], ["Si", 0.8397, 0.6691, 0.9996], ["Si", 0.8283, 0.1688, 0.0008], ["C", 0.1645, 0.6648, 0.0123], ["C", 0.334, 0.9973, 0.0129], ["C", 0.1654, 0.163, 0.0151], ["C", 0.3339, 0.4952, 0.0117], ["C", 0.4972, 0.8279, 0.0085], ["C", 0.4957, 0.3288, 0.0147], ["C", 0.6682, 0.665, 0.0125], ["C", 0.8318, 0.0022, 0.0137], ["C", 0.6637, 0.1656, 0.0142], ["C", 0.833, 0.5011, 0.015], ["C", 0.001, 0.835, 0.0139], ["C", 0.9997, 0.3321, 0.0135], ["Si", 0.1663, 0.6662, 0.0533], ["Si", 0.3335, 0.9991, 0.0536], ["Si", 0.1663, 0.166, 0.0547], ["Si", 0.3337, 0.4994, 0.0531], ["Si", 0.4987, 0.8316, 0.0523], ["Si", 0.4989, 0.3324, 0.0546], ["Si", 0.667, 0.6663, 0.0535], ["Si", 0.8331, 0.001, 0.0542], ["Si", 0.6658, 0.1659, 0.0544], ["Si", 0.834, 0.501, 0.0546], ["Si", 0.0004, 0.8336, 0.0541], ["Si", 0.9998, 0.3327, 0.054], ["C", 0.1667, 0.5, 0.0674], ["C", 0.3333, 0.8333, 0.0674], ["C", 0.1667, 1.0, 0.0674], ["C", 0.3333, 0.3333, 0.0674], ["C", 0.5, 0.6667, 0.0674], ["C", 0.5, 0.1667, 0.0674], ["C", 0.6667, 0.5, 0.0674], ["C", 0.8333, 0.8333, 0.0674], ["C", 0.6667, 1.0, 0.0674], ["C", 0.8333, 0.3333, 0.0674], ["C", 0.0, 0.6667, 0.0674], ["C", 0.0, 0.1667, 0.0674], ["Si", 0.1667, 0.5, 0.1081], ["Si", 0.3333, 0.8333, 0.1081], ["Si", 0.1667, 1.0, 0.1081], ["Si", 0.3333, 0.3333, 0.1081], ["Si", 0.5, 0.6667, 0.1081], ["Si", 0.5, 0.1667, 0.1081], ["Si", 0.6667, 0.5, 0.1081], ["Si", 0.8333, 0.8333, 0.1081], ["Si", 0.6667, 1.0, 0.1081], ["Si", 0.8333, 0.3333, 0.1081], ["Si", 0.0, 0.6667, 0.1081], ["Si", 0.0, 0.1667, 0.1081], ["C", 0.1667, 0.6667, 0.1216], ["C", 0.3333, 0.0, 0.1216], ["C", 0.1667, 0.1667, 0.1216], ["C", 0.3333, 0.5, 0.1216], ["C", 0.5, 0.8333, 0.1216], ["C", 0.5, 0.3333, 0.1216], ["C", 0.6667, 0.6667, 0.1216], ["C", 0.8333, 0.0, 0.1216], ["C", 0.6667, 0.1667, 0.1216], ["C", 0.8333, 0.5, 0.1216], ["C", 0.0, 0.8333, 0.1216], ["C", 0.0, 0.3333, 0.1216], ["Si", 0.1667, 0.6667, 0.1622], ["Si", 0.3333, 0.0, 0.1622], ["Si", 0.1667, 0.1667, 0.1622], ["Si", 0.3333, 0.5, 0.1622], ["Si", 0.5, 0.8333, 0.1622], ["Si", 0.5, 0.3333, 0.1622], ["Si", 0.6667, 0.6667, 0.1622], ["Si", 0.8333, 0.0, 0.1622], ["Si", 0.6667, 0.1667, 0.1622], ["Si", 0.8333, 0.5, 0.1622], ["Si", 0.0, 0.8333, 0.1622], ["Si", 0.0, 0.3333, 0.1622], ["C", 1.0, 0.5, 0.1755], ["C", 0.1667, 0.8333, 0.1755], ["C", 0.0, 0.0, 0.1755], ["C", 0.1667, 0.3333, 0.1755], ["C", 0.3333, 0.6667, 0.1755], ["C", 0.3333, 0.1667, 0.1755], ["C", 0.5, 0.5, 0.1755], ["C", 0.6667, 0.8333, 0.1755], ["C", 0.5, 1.0, 0.1755], ["C", 0.6667, 0.3333, 0.1755], ["C", 0.8333, 0.6667, 0.1755], ["C", 0.8333, 0.1667, 0.1755], ["Si", 1.0, 0.5, 0.2162], ["Si", 0.1667, 0.8333, 0.2162], ["Si", 0.0, 0.0, 0.2162], ["Si", 0.1667, 0.3333, 0.2162], ["Si", 0.3333, 0.6667, 0.2162], ["Si", 0.3333, 0.1667, 0.2162], ["Si", 0.5, 0.5, 0.2162], ["Si", 0.6667, 0.8333, 0.2162], ["Si", 0.5, 1.0, 0.2162], ["Si", 0.6667, 0.3333, 0.2162], ["Si", 0.8333, 0.6667, 0.2162], ["Si", 0.8333, 0.1667, 0.2162], ["C", 0.1667, 0.6667, 0.2297], ["C", 0.3333, 0.0, 0.2297], ["C", 0.1667, 0.1667, 0.2297], ["C", 0.3333, 0.5, 0.2297], ["C", 0.5, 0.8333, 0.2297], ["C", 0.5, 0.3333, 0.2297], ["C", 0.6667, 0.6667, 0.2297], ["C", 0.8333, 0.0, 0.2297], ["C", 0.6667, 0.1667, 0.2297], ["C", 0.8333, 0.5, 0.2297], ["C", 0.0, 0.8333, 0.2297], ["C", 0.0, 0.3333, 0.2297], ["H", 0.1667, 0.6667, 0.2527], ["H", 0.3333, 0.0, 0.2527], ["H", 0.1667, 0.1667, 0.2527], ["H", 0.3333, 0.5, 0.2527], ["H", 0.5, 0.8333, 0.2527], ["H", 0.5, 0.3333, 0.2527], ["H", 0.6667, 0.6667, 0.2527], ["H", 0.8333, 0.0, 0.2527], ["H", 0.6667, 0.1667, 0.2527], ["H", 0.8333, 0.5, 0.2527], ["H", 0.0, 0.8333, 0.2527], ["H", 0.0, 0.3333, 0.2527], ["B", 0.025, 0.1815, 0.9031], ["Al", 0.523, 0.0121, 0.6918], ["Al", 0.4611, 0.2249, 0.8326], ["B", 0.0063, 0.1289, 0.6976], ["N", 0.1309, 0.1533, 0.9172], ["N", 0.9054, 0.8511, 0.7671], ["B", 0.4055, 0.4931, 0.77], ["Al", 0.9033, 0.2229, 0.8248], ["Al", 0.67, 0.6726, 0.646], ["O", 0.5156, 0.6436, 0.6685], ["N", 0.3125, 0.3607, 0.7531], ["B", 0.5201, 0.7665, 0.776], ["N", 0.1862, 0.9839, 0.7276], ["B", 0.2156, 0.2619, 0.8264], ["Al", 0.6662, 0.7254, 0.8506], ["B", 0.1554, 0.2987, 0.7548], ["Al", 0.0485, 0.0107, 0.7465], ["N", 0.9974, 0.0216, 0.9638], ["N", 0.5058, 0.0343, 0.9601], ["Al", 0.5086, 0.1288, 0.8941], ["B", 0.6281, 0.4442, 0.9523], ["N", 0.3291, 0.6564, 0.6289], ["Al", 0.5354, 0.1958, 0.6403], ["N", 0.9739, 0.984, 0.7089], ["N", 0.0992, 0.6192, 0.6797], ["N", 0.1479, 0.0131, 0.8721], ["N", 0.1643, 0.8425, 0.9618], ["N", 0.6687, 0.1788, 0.9158], ["Al", 0.494, 0.36, 0.7522], ["Al", 0.31, 0.8782, 0.8062], ["N", 0.3853, 0.6228, 0.7732], ["B", 0.227, 0.7338, 0.6925], ["B", 0.7244, 0.4877, 0.6353], ["Al", 0.3837, 0.6685, 0.8155], ["N", 0.6929, 0.5115, 0.9252], ["B", 0.8519, 0.9606, 0.9532], ["Al", 0.6387, 0.3758, 0.6921], ["N", 0.9123, 0.3656, 0.6674], ["N", 0.5223, 0.4268, 0.714], ["N", 0.7322, 0.7599, 0.7204], ["N", 0.6861, 0.3607, 0.9662], ["O", 0.6547, 0.3142, 0.8181], ["N", 0.848, 0.475, 0.7074], ["O", 0.9531, 0.1178, 0.8787], ["Al", 0.195, 0.1787, 0.6451], ["N", 0.2449, 0.7024, 0.8294], ["N", 0.1097, 0.4126, 0.7536], ["Al", 0.2922, 0.967, 0.6504], ["N", 0.0035, 0.5052, 0.6218], ["N", 0.8333, 0.8121, 0.6687], ["O", 0.8458, 0.8742, 0.8337], ["B", 0.8582, 0.5154, 0.7347], ["B", 0.8424, 0.8449, 0.6991], ["Al", 0.7533, 0.366, 0.7847], ["Al", 0.8176, 0.909, 0.797], ["N", 0.5546, 0.1885, 0.6786], ["N", 0.4846, 0.0059, 0.7328], ["B", 0.472, 0.478, 0.8135], ["O", 0.5319, 0.4779, 0.9653], ["B", 0.1951, 0.0826, 0.9005], ["Al", 0.1171, 0.4375, 0.9487], ["N", 0.4364, 0.9473, 0.8751], ["B", 0.921, 0.375, 0.6361], ["N", 0.4882, 0.8612, 0.7965], ["Al", 0.3526, 0.4917, 0.643], ["N", 0.6636, 0.832, 0.6267], ["O", 0.2703, 0.6012, 0.9621], ["O", 0.6845, 0.5054, 0.6624], ["N", 0.9278, 0.1315, 0.6738], ["B", 0.1157, 0.1615, 0.9497], ["O", 0.7177, 0.6168, 0.8666], ["B", 0.6381, 0.1255, 0.9452], ["N", 0.5016, 0.6077, 0.8286], ["B", 0.8688, 0.1736, 0.9359], ["N", 0.5192, 0.4794, 0.7839], ["N", 0.1498, 0.2971, 0.9632], ["O", 0.7981, 0.6307, 0.622], ["N", 0.6774, 0.3552, 0.6223], ["Al", 0.3149, 0.3671, 0.7069], ["N", 0.7636, 0.0485, 0.8076], ["N", 0.0048, 0.0201, 0.6266], ["N", 0.1434, 0.8207, 0.6277], ["O", 0.3786, 0.0485, 0.8205], ["Al", 0.3251, 0.0138, 0.9489], ["O", 0.5087, 0.5215, 0.6222], ["O", 0.3632, 0.5594, 0.7135], ["O", 0.3034, 0.3467, 0.6684], ["B", 0.8979, 0.2291, 0.6598], ["N", 0.3185, 0.0586, 0.9106], ["B", 0.0251, 0.7584, 0.9495], ["N", 0.1879, 0.8219, 0.776], ["Al", 0.0041, 0.0285, 0.8539], ["O", 0.6297, 0.9463, 0.6738], ["Al", 0.0117, 0.8777, 0.6477], ["Al", 0.2632, 0.5872, 0.7404], ["Al", 0.8382, 0.2953, 0.8929], ["Al", 0.4962, 0.807, 0.6509], ["B", 0.6964, 0.2894, 0.8467], ["Al", 0.1531, 0.6552, 0.6407], ["B", 0.9612, 0.489, 0.6863], ["O", 0.3112, 0.1536, 0.9662], ["B", 0.6248, 0.9721, 0.8037], ["B", 0.8287, 0.6244, 0.935], ["N", 0.663, 0.8062, 0.7704], ["N", 0.863, 0.5475, 0.7628], ["B", 0.0071, 0.3813, 0.7734], ["O", 0.2008, 0.3367, 0.6227], ["N", 0.8097, 0.2648, 0.8534], ["O", 0.0643, 0.1613, 0.7639], ["N", 0.1247, 0.7062, 0.8785], ["Al", 0.5526, 0.616, 0.7056], ["O", 0.1256, 0.2431, 0.7101], ["O", 0.6013, 0.836, 0.8674], ["B", 0.5473, 0.1334, 0.746], ["O", 0.4915, 0.0118, 0.6254], ["B", 0.7587, 0.795, 0.7507], ["O", 0.7248, 0.8538, 0.965], ["O", 0.8332, 0.0336, 0.9303], ["N", 0.8586, 0.2191, 0.6279], ["N", 0.9704, 0.7009, 0.9198], ["N", 0.3443, 0.1526, 0.6275], ["B", 0.1245, 0.9903, 0.7012], ["B", 0.1749, 0.6849, 0.8538], ["Al", 0.2831, 0.8984, 0.7414], ["N", 0.5986, 0.2626, 0.7588], ["O", 0.8816, 0.4894, 0.8886], ["B", 0.5212, 0.8911, 0.872], ["B", 0.8194, 0.3544, 0.9609], ["N", 0.363, 0.3264, 0.8251], ["N", 0.9671, 0.4629, 0.9633], ["N", 0.071, 0.1955, 0.8274], ["N", 0.9092, 0.3421, 0.7938], ["B", 0.9924, 0.6316, 0.8961], ["Al", 0.6961, 0.4758, 0.887], ["Al", 0.2446, 0.9142, 0.8818], ["N", 0.9812, 0.2869, 0.9171], ["Al", 0.8091, 0.9682, 0.6517], ["N", 0.1648, 0.0066, 0.6718], ["N", 0.3436, 0.8527, 0.6759], ["N", 0.582, 0.2845, 0.8669], ["Al", 0.9962, 0.7408, 0.7709], ["N", 0.8798, 0.6879, 0.9633], ["N", 0.793, 0.196, 0.9609], ["O", 0.2413, 0.727, 0.7235]]}, "definitions": "The barrier for holes is the channel's valence edge less the insulator's, and that for electrons is the insulator's conduction edge less the channel's. By our own rule, the glass's valence edge passes over one filled level for every 20 anions, which in oxides usually puts it 0.2 to 0.7 eV under the highest, and with nitrogen can put it further. Its conduction edge passes over up to as many empty levels that are spread over fewer than ten atoms.", "run_times": ["r²SCAN and HSE06 on the channel's crystal (8 atoms): 8 s on 16 vCPUs (Intel Xeon).", "melt, quench and vibrations of the glass with PET-MAD, 6 runs (139 atoms): 1,760 to 4,435 s each on 4 vCPUs (AMD EPYC, Intel Xeon).", "r²SCAN relaxation of the glass in the DFT code, 6 runs (139 atoms): 171 to 433 s each on 16 vCPUs (AMD EPYC, Intel Xeon).", "levels of the glass in the DFT code, once with HSE06 and twice with dielectric-dependent PBE0, 6 runs (139 atoms): 123 to 656 s each on 16 vCPUs (AMD EPYC, Intel Xeon).", "melt and quench of the insulator on the channel with PET-MAD, 10 runs (312 atoms): 1,480 to 2,360 s each on 16 vCPUs (AMD EPYC).", "r²SCAN relaxation of the stack in the DFT code, 10 runs (408 atoms): 202 to 533 s each on 16 vCPUs (AMD EPYC, Intel Xeon)."]}